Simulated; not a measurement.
{"formula": "CaBi(BO3)2", "space_group": "R-3", "property": "orbital make-up of the electronic states", "method": {"name": "r²SCAN, with Löwdin's projections of the states", "program": "our DFT code", "known_error": "In our tests on 61 crystals, our DFT code and VASP agreed within 0.05 eV on a centre and 1 point on a share nine times in ten, but another choice of orbitals often changes a share by 10 to 60% of itself, and typically moves a centre by 0.1 eV, or by 0.3 for an early metal's d and 0.7 for a metal's p."}, "notes": ["Our DFT code projects the states on free atoms' orbitals, made orthogonal by Löwdin's method, and our own script averages over energy, so counts and shares are approximate.", "A shell's centre is the mean energy of the middle 80% of its filled states, over all its element's atoms, and its marks are the means around their 10% and 90% points. Its count includes its share of the bonds, so a formally empty shell has one too.", "What a shell has below the lowest energy that is counted, as in the 2s bands of N, O and F, is left out, so its count can be short.", "Energies are from the valence-band top, and states are counted down to −12 eV, or −17 for Bi 6s. A shell may have gaps between its marks, so its centre is a mean and needn't be a level. Weight in a distant band can pull a mark far out, and the centre too.", "The shares of the highest filled and the lowest empty state are means over any states that are degenerate with them. Those within 0.3 eV can differ, since a flatter band nearby can outweigh that state.", "The rest of the states lies in shells that aren't named, such as most elements' outer s, or in no orbital, as between the atoms. Most metals' empty p shells aren't projected on, so their neighbours' counts and shares take in part of that weight.", "The empty d shell of Ca is projected on for the shares, and not for the counts.", "The d shell of Ca is wide enough to take in part of the neighbours' states, so its weight in the filled states can be too high.", "These states are calculated without spin–orbit coupling, which would split Bi 6p.", "The remaining notes are on the crystal's structure and ground state.", "r²SCAN can choose the wrong magnetic order, or give one to a crystal that really has none."], "caution": "The crystal's structure or ground state is in some doubt; see the notes after the results.", "structure": {"cell": {"a": 5.021, "c": 16.737}, "sites": [["Ca", "3a", 0, 0, 0], ["Bi", "3b", 0, 0, 0.5], ["B", "6c", 0, 0, 0.2445], ["O", "18f", 0.0023, 0.2752, 0.246]], "relaxed_in": "r²SCAN", "starting_structure": "a calculated one from the Alexandria database"}, "values": {"filled_shells": {"Bi 6s": {"electrons_per_atom": 1.6, "centre_eV": -8.7, "lower_mark_eV": -10.5, "upper_mark_eV": -0.5}, "Bi 6p": {"electrons_per_atom": 1.2, "centre_eV": -5.13, "lower_mark_eV": -6.9, "upper_mark_eV": -2.6}, "B 2p": {"electrons_per_atom": 1.0, "centre_eV": -5.01, "lower_mark_eV": -6.3, "upper_mark_eV": -3.3}, "O 2p": {"electrons_per_atom": 5.0, "centre_eV": -3.5, "lower_mark_eV": -6.4, "upper_mark_eV": -1.5}}, "shares_within_0.3_eV_of_the_valence_band_top_percent": {"O 2p": 71, "Bi 6s": 22, "Ca 3d": 1, "B 2p": 1, "the rest": 4}, "shares_within_0.3_eV_of_the_conduction_band_bottom_percent": {"O 2p": 69, "Bi 6s": 23, "B 2p": 2, "Ca 3d": 2, "the rest": 5}, "shares_of_the_highest_filled_state_percent": {"O 2p": 72, "Bi 6s": 21, "B 2p": 1, "Ca 3d": 1, "the rest": 4}, "shares_of_the_lowest_empty_state_percent": {"O 2p": 68, "Bi 6s": 19, "B 2p": 2, "the rest": 10}}, "ground_state": {"method": "r²SCAN", "program": "our DFT code", "energy_above_hull_meV_per_atom": 45, "magnetic_order": "antiferromagnetic"}, "notes_on_the_results": {"notes": ["The remaining notes are on the crystal's structure and ground state.", "Each spin is spread over several atoms or lies between them. The spin density's absolute value adds up to 1.11 μB per formula unit, and the moments within atomic spheres, without their signs, to 0.72. The state that counts as parallel spins has a net moment of 1.00 μB per formula unit.", "In r²SCAN, a gap as narrow as this crystal's is often half the real one, or less.", "By the formula's charges, its Bi has a partly filled s shell, so in the real crystal those ions may split into two valences, and have no moments. In our tests the lowest forms of BaBiO₃, SrBiO₃ and BiO₂ had two Bi sites and no moments."]}, "run_times": {"this_property": ["Our DFT code, r²SCAN single point with density of states, 2 runs (20 atoms, 7×7×7 k-mesh, 13×13×13 k-mesh for the density of states, spin-polarised): 79 s to 3.2 min each on 16 vCPUs (Intel Xeon).", "Of these, the runs added for the analysis of the shells (methods run: r²SCAN) used 51 vCPU-minutes.", "Of these, the runs added for the analysis of the band edges (methods run: r²SCAN) used 21 vCPU-minutes.", "A calculation may also rest on runs that weren't added for it."]}}